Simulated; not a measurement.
{"material": "amorphous Hf₅₄Al₄₆ oxynitride with 44% N", "nominal_atomic_percent": {"Al": 18.77, "Hf": 22.03, "N": 26.05, "O": 33.15}, "how_its_cells_were_made": "The learned potential PET-MAD-S 1.6 cooled 6 melts of about 100 atoms (starting temperature 4000 to 4300 K) at 89 to 95 K/ps, with its pressure corrected to DFT's, to 45% of their starting temperature, and then to 300 K in a few ps. VASP, in r²SCAN+rVV10 without spin, then relaxed each glass's atoms and volume at 0 K. Springs kept the hot anions from pairing. So fast a quench leaves more disorder than a real glass has, and the composition may really crystallise or unmix.", "cell": "Number 5 of 6. One cell's values scatter about the glass's.", "atoms_in_the_cell": {"Al": 19, "Hf": 21, "N": 25, "O": 33}, "structure": {"method": "A learned potential's quench, last relaxed in r²SCAN+rVV10 by our DFT code.", "cubic_cell_side_angstrom": 10.541, "positions_angstrom": {"Al": [[10.04, 4.31, 5.61], [3.34, 2.94, 8.24], [8.55, 2.42, 7.19], [9.67, 8.45, 9.6], [4.21, 8.74, 1.65], [3.28, 5.58, 7.95], [0.95, 8.59, 7.39], [8.74, 7.03, 6.92], [5.94, 4.85, 7.12], [10.44, 1.65, 1.08], [4.58, 0.46, 9.93], [4.06, 9.06, 4.29], [7.97, 4.75, 9.11], [4.5, 3.81, 2.48], [2.3, 0.71, 6.2], [4.91, 4.83, 10.06], [0.26, 3.76, 8.69], [10.08, 5.77, 0.5], [3.11, 7.98, 9.65]], "Hf": [[9.76, 10.35, 5.9], [1.5, 0.53, 9.27], [7.23, 2.29, 0.39], [1.24, 6.66, 5.0], [0.76, 8.68, 1.54], [7.11, 6.34, 1.97], [1.91, 0.99, 3.11], [2.79, 3.84, 4.99], [7.11, 10.24, 8.16], [6.18, 7.12, 9.43], [5.42, 2.22, 5.9], [7.03, 9.41, 1.0], [4.21, 8.52, 7.01], [7.28, 8.56, 4.3], [10.41, 4.05, 2.64], [8.34, 1.52, 3.56], [2.65, 6.19, 1.93], [5.2, 1.05, 2.73], [2.09, 3.36, 0.25], [4.72, 6.34, 4.73], [6.99, 4.31, 4.48]], "N": [[6.71, 5.25, 10.47], [6.89, 6.45, 4.23], [6.46, 0.64, 9.81], [1.11, 10.45, 7.39], [0.46, 2.17, 9.89], [2.62, 8.12, 0.84], [0.48, 0.07, 1.88], [2.06, 4.27, 8.87], [3.25, 1.73, 9.71], [8.96, 2.52, 1.71], [6.47, 2.12, 4.07], [5.75, 7.87, 0.79], [10.04, 3.44, 7.15], [7.95, 8.23, 2.33], [0.88, 4.51, 4.39], [3.43, 5.17, 3.47], [7.06, 3.38, 6.5], [5.02, 4.36, 5.41], [3.21, 2.29, 6.51], [7.42, 6.03, 7.86], [4.74, 4.12, 8.36], [4.18, 6.51, 9.45], [1.08, 5.11, 1.15], [1.23, 2.61, 2.03], [3.69, 2.31, 3.48]], "O": [[7.98, 8.82, 9.74], [8.93, 3.75, 4.2], [1.19, 7.27, 3.03], [3.79, 4.51, 0.91], [3.05, 7.69, 5.22], [2.38, 5.41, 6.32], [10.06, 7.48, 0.44], [8.83, 0.57, 7.66], [8.26, 8.66, 6.23], [10.01, 7.81, 8.04], [3.22, 9.98, 2.98], [8.74, 10.11, 4.13], [4.75, 10.33, 1.03], [5.43, 2.56, 1.29], [5.42, 8.35, 5.37], [5.72, 9.77, 3.49], [7.95, 2.96, 9.12], [3.64, 9.64, 9.07], [0.5, 9.48, 9.97], [9.82, 6.1, 5.83], [9.02, 1.6, 5.48], [4.67, 6.45, 6.9], [1.08, 0.8, 4.87], [6.06, 4.63, 2.67], [8.96, 5.44, 1.83], [2.35, 7.7, 8.0], [0.5, 8.46, 5.69], [5.96, 0.59, 6.88], [5.9, 8.61, 8.07], [3.58, 10.09, 5.77], [9.7, 5.0, 9.54], [7.21, 0.7, 1.9], [4.23, 7.61, 3.02]]}}, "density": {"method": "The volume that VASP's r²SCAN+rVV10 gave after the learned potential's quench.", "known_error": "It was 4% from the measured density (root mean square) in 45 oxide glasses and dense films.", "g_per_cm3": 7.29}, "thermal_conductivity": {"method": "Calculated by the harmonic theory of Allen and Feldman, in r²SCAN+rVV10 without spin, by our plane-wave PAW DFT code. That relaxed the cell's atoms again at its volume, to 0.003 eV/Å, and found its force constants by perturbation theory, at 500 eV and Γ. They were interpolated to 4×4×4 wavevectors, with the long-ranged forces of the Born charges. A mode's diffusivity sums its couplings to the others by the heat flux, and we gave that sum's delta function a Gaussian's standard deviation of 1.4 meV, which is four spacings of the lower half of the modes. The modes have Bose–Einstein statistics, and the structure is frozen at every temperature. Anharmonicity, the long free paths of sound waves, any electrons' heat and a film's interfaces are left out.", "known_error": "It usually reads low, and it failed its check on films. For about 55 bulk oxide glasses at room temperature, it gave a median 0.8 of the measured value, and 0.65 to 1.1 for eight in ten. About a quarter of those were measured as diffusivities, which we multiplied by our own heat capacities. For 19 oxide and nitride films the median was 0.8 too, but that range was 0.5 to 1.6, and it predicted the changes between one laboratory's films no better than assuming none. In–Zn and In–Ga–Zn oxides read 0.45 to 0.75, and no oxide of Hf or Zr could be checked. Other temperatures are nearly unchecked, and the cold values can be much lower still, as Si₃N₄'s was at 100 K.", "at_300_k_w_per_m_k": 0.806, "along_x_y_and_z_at_300_k_w_per_m_k": [0.733, 0.857, 0.827], "by_temperature_w_per_m_k": {"100 K": 0.34, "150 K": 0.497, "200 K": 0.628, "250 K": 0.73, "300 K": 0.806, "400 K": 0.905, "500 K": 0.962, "600 K": 0.997}}, "dielectric_response": {"method": "Perturbation theory in r²SCAN+rVV10 by our DFT code, on a shifted 2×2×2 mesh, with the ions' part from the harmonic modes at Γ. One soft mode can dominate that part in a cell.", "known_error": "These weren't themselves checked against measurements. In 356 oxide cells both constants were a median 2% above those of a method in VASP, whose static constant erred by about 25% against measured oxides. That one was 1.6 to 1.8 times too high for five of nine films with much La or Zr, and only 0.4 to 0.6 of the four highest measured constants, those of Nb₂O₅, SrTa₂O₆, LaLuO₃ and a bismuth borate.", "electronic_dielectric_constant": 4.83, "static_dielectric_constant": 17.9, "mean_born_charges_e": {"Al": 2.8, "Hf": 4.66, "N": -2.87, "O": -2.41}}, "run_times": ["r²SCAN+rVV10 relaxation, perturbation theory with a field and Allen–Feldman sums in our DFT code (98 atoms): 565 s on 16 vCPUs (AMD EPYC)."]}